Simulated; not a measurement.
{"formula": "PbO2", "space_group": "Pbcn", "property": "a calculation that gave no result", "of": {"calculation": "a search for hops corrected by DFT", "settings": {"ion": "O", "by": "interstitial", "directions": 1}}, "method": {"name": "a search for hops corrected by DFT, for the crystal as relaxed in r²SCAN", "program": "UPET 0.3.1, and the DFT code"}, "caution": "The crystal's structure or ground state is in some doubt; see the notes after the results.", "structure": {"cell": {"a": 5.044, "b": 5.949, "c": 5.479}, "sites": [["Pb", "4c", 0, 0.179, 0.25], ["O", "8d", 0.2325, 0.0958, 0.5722]], "relaxed_in": "r²SCAN", "starting_structure": "a measured one from the Crystallography Open Database"}, "ground_state": {"method": "r²SCAN", "program": "dft", "energy_above_hull_meV_per_atom": 0, "magnetic_order": "none"}, "notes_on_the_results": {"notes": ["No barrier is given for interstitial O, since one candidate hop's saddle wasn't reached or wasn't sought, and the learned potential's rough energy halfway along it, 0.65 eV in this supercell, leaves open that this hop gives a lower path, once 0.05 eV is allowed for that energy's error. The search ran in the learned potential PET-OMat, in a supercell of 48 atoms that repeats every 9.5 Å, with the crystal's lattice held. The interstitial is neutral, since the crystal is a metal. As the potential relaxes it, without DFT, the interstitial can rest in several forms. Form A is at (0.33, 0.07, 0.40), with 2 Pb at 2.17 to 2.51 Å and 1 O at 1.41 Å. Form B, which is as low, is at (0.34, 0.08, 0.08), with 2 Pb at 2.18 to 2.42 Å and 1 O at 1.40 Å. Form C, which is 0.03 eV higher, is at (0.08, 0.44, 0.03), with 1 Pb at 2.17 Å and 1 O at 1.45 Å. Form D, which is 0.32 eV higher, is at (0.33, 0.28, 0.20), with 1 Pb at 2.12 Å and 1 O at 1.41 Å. In r²SCAN, with the potential's correction for the cell's size, form C is the lowest, and form A is 0.02 eV higher and form B is 0.04 eV higher. Energies are counted from the interstitial's lowest form, and the potential's values, with the same correction for the cell's size, are in brackets. Those values, all of the potential's other figures below and the lengths of the hops come from structures that the potential relaxed and DFT didn't. The potential's figures are counted from its own lowest form, which it puts 0.03 eV below the one that is lowest in r²SCAN. The interstitial's hop calculated in r²SCAN is one from form C to form A, in which 2 atoms move together, by 2.13 and 1.01 Å, with its saddle at 0.79 eV (0.74). The potential's own energies, on structures that it relaxed and DFT didn't, give 0.74 eV. Taken as they stand, DFT's give a path along c at 0.79 eV, which includes −0.03 eV for the cell's size, from structures that the potential relaxed and DFT didn't. That figure is at best an upper limit, and doesn't count as a value. The path also needs 2 other kinds of hop, with lower saddles, which only the potential calculated. Within one search, any second potential only recalculates the energies, with no atom moved, and its figures aren't given here.", "The remaining notes are on the crystal's structure and ground state.", "The ground state's bands, in r²SCAN, touch or overlap only slightly, and that functional can close a real gap."]}, "run_times": {"this_calculation": ["The learned potential PET-MAD, relaxations and nudged elastic bands for an interstitial's hops, then single points of the smaller cell in PET-OMat (49 atoms, at least 14 paths, minima and saddles relaxed again with 289 atoms): 4.2 h on 16 vCPUs (AMD EPYC).", "The learned potential PET-OMat, relaxations and nudged elastic bands for an interstitial's hops, then single points of the smaller cell in PET-MAD (49 atoms, at least 21 paths, minima and saddles relaxed again with 289 atoms): 98 min on 16 vCPUs (Intel Xeon).", "The learned potential PET-OMat, finite-difference Hessian to precondition DFT's steps, 4 runs (49 atoms): 23 to 30 s each on 4 vCPUs (AMD EPYC), summing to 1.8 min.", "r²SCAN single point, 9 runs (49 atoms, 96 k-points): 62 s to 1.7 min each on 16 vCPUs, summing to 11 min.", "Together these used 97 vCPU-hours."]}}